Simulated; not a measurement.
{"material": "amorphous Nb₂O₅", "defect": "F in place of O", "method": "These results are calculated by density functional theory, in the hybrid HSE06 unless a key names another functional. The film is modelled by 6 periodic cells, with no surface, which were chosen from 8 for a low energy and a wide gap. First the learned potential PET-MAD-S 1.6 quenched them from the melt at about 60 K/ps, with springs to keep hot anions from pairing. r²SCAN then aged each by keeping whichever of over 100 local disturbances lowered it, and r²SCAN+rVV10 relaxed it to zero stress. Plain r²SCAN then relaxed its atoms once more. Each site is a random O atom of a cell. The film only relaxes about the defect, and isn't melted or annealed with it, so an impurity that was there during growth may be bonded otherwise. Our plane-wave PAW DFT code relaxed each charge at fixed volume and spin, first in r²SCAN (500 eV) from distorted starts and from the neighbouring charges' structures, and then in HSE06 (450 eV) from the best of those, at Γ. Spin–orbit coupling and zero-point motion are left out. Charged cells have Kumagai and Oba's correction, and vertical levels that of Gake et al., both in our own code, with the film's dielectric constants from perturbation theory in r²SCAN, at Γ in one to three of its cells.", "known_error": "In our tests, mostly on vacancies, H and main-group guests in oxides and nitrides, a site's thermodynamic level in HSE06 moved by 0.05 eV in VASP at the same structures (root mean square), by 0.2 in a cell four times as large, and by 0.2 with 60% more starts, which moved a mean of six sites by 0.1. Most hardly moved, and a few by 1 eV or more. Those starts moved HSE06's vertical levels by 0.4 eV, and formation energies in both HSE06 and r²SCAN by 0.2, apart from two sites in Si₃N₄. Where we compared them, HSE06's gaps of such cells lay from about 1.5 eV under measured ones (SiO₂ and AlN) to about 1 over (Nb₂O₅), so whether a level near an edge is in a real film's gap isn't settled.", "check_against_measurements": "In HSE06, eleven vertical levels in amorphous oxides were 0.9 eV from measured absorption, photoemission and detrapping energies (root mean square), which misses our bar of 0.6, though an absorption also has the attraction that these leave out. The error in a change was 1.2 eV, against 2.1 for predicting none. HSE06's thermodynamic levels in two silicate glasses failed against redox potentials in melts: under 80% of pairs were in order, and changes were worse than predicting none. A melt compensates each charge and these cells don't, and the errors follow the defect's charge, by about 1 eV for each unit.", "warnings": ["Some of these results are doubtful; see the notes after them."], "definitions": "A level is the Fermi level at which two relaxed charges are equal in energy, whatever barrier lies between them. A vertical level keeps the atoms of its first charge, and has no attraction between electron and hole. Each method's edges are its own highest filled and lowest empty levels of the same cell with nothing added. They can be tail states, and they and the film's own traps can lie on the miscoordinated atoms that a fast quench leaves. U is the level at which a charge gains an electron less that at which it loses one. It is given only at sites where every carrier is on or beside the defect, so its mean needn't be the difference of the mean levels. A carrier counts as spread if under about half of it lies in a sphere of 15 atoms' volume. So small a cell can't hold a shallow, hydrogen-like state. A state with no unpaired electron is spin-restricted. Each method has its own state of each charge, which is the lowest that it found, except that one with a spread carrier has to be 0.7 eV lower to count, and one with a carrier trapped elsewhere 0.5 eV. Charges that weren't tried can be lower, as the film itself can trap further carriers. A bond is any contact within 0.45 Å of the covalent radii's sum that no third atom bridges at over 80°. Formation energies have the Fermi level at the method's own valence edge, and exchange atoms with F₂ molecules and O₂ molecules. They leave out what the glass itself gained, where undoing the defect shows a gain. An atom's spin or share is that in its Voronoi cell.", "charges_tried": ["+1", "0", "−1"], "site": "3 of 6", "place_angstrom": [2.89, 8.8, 6.75], "bonds_of_the_O_that_was_there_in_r2scan": "Nb at 1.86, Nb at 1.97 Å", "the_host_cells_atoms_by_number_of_bonds_in_r2scan": {"Nb": {"5": 15, "6": 15}, "O": {"1": 1, "2": 58, "3": 16}}, "structure_before_relaxing_made_from_the_r2scan_host": {"lattice_angstrom": [[11.75, 0.633, -0.668], [0.645, 11.845, -0.125], [-0.666, -0.126, 11.288]], "positions_angstrom": {"Nb1": [1.03, 0.92, 2.02], "Nb2": [6.25, 6.37, 5.54], "Nb3": [9.47, 6.59, 7.51], "Nb4": [0.09, 5.66, 10.86], "Nb5": [8.67, 11.7, 2.58], "Nb6": [3.38, 1.25, 7.48], "Nb7": [7.67, 9.99, 5.07], "Nb8": [6.0, 10.78, 8.37], "Nb9": [1.45, 8.86, 9.73], "Nb10": [4.15, 7.57, 7.63], "Nb11": [0.58, 3.43, 3.97], "Nb12": [4.41, 10.89, 3.3], "Nb13": [10.33, 3.9, 0.17], "Nb14": [7.87, 1.0, 9.8], "Nb15": [3.02, 8.23, 1.45], "Nb16": [5.35, 5.57, 0.38], "Nb17": [8.55, 8.78, 1.17], "Nb18": [7.04, 7.08, 9.2], "Nb19": [11.42, 10.81, 0.43], "Nb20": [7.35, 1.25, 6.17], "Nb21": [3.65, 2.7, 1.83], "Nb22": [4.13, 3.24, 5.2], "Nb23": [2.99, 4.23, 8.83], "Nb24": [11.64, 7.61, 2.38], "Nb25": [9.48, 4.25, 5.51], "Nb26": [8.15, 5.89, 2.36], "Nb27": [5.71, 0.15, 0.56], "Nb28": [2.42, 10.56, 6.39], "Nb29": [11.21, 9.23, 5.81], "Nb30": [0.96, 0.78, 9.57], "O31": [3.59, 1.39, 5.61], "O32": [8.13, 5.75, 6.13], "O33": [9.82, 11.8, 10.52], "O34": [11.18, 2.21, 0.68], "O35": [1.4, 8.02, 2.43], "O36": [2.39, 2.18, 9.06], "O37": [2.99, 0.69, 2.69], "O38": [10.12, 4.75, 7.2], "O39": [0.55, 10.19, 6.32], "O40": [8.37, 9.8, 3.23], "O41": [4.38, 6.92, 1.26], "O42": [5.96, 10.76, 4.26], "O43": [0.61, 1.54, 3.81], "O44": [8.98, 5.08, 0.81], "O45": [5.41, 10.92, 1.61], "O46": [3.13, 9.54, 0.25], "O47": [1.53, 0.48, 7.44], "O48": [7.92, 1.45, 7.94], "O49": [4.5, 1.59, 0.55], "O50": [10.93, 4.51, 10.37], "O51": [11.27, 4.06, 4.86], "O52": [7.1, 8.36, 5.47], "O53": [9.52, 9.92, 5.86], "O54": [7.16, 11.25, 6.5], "O55": [5.01, 0.95, 8.31], "O56": [6.58, 4.9, 1.52], "O57": [6.75, 6.25, 3.79], "O58": [10.7, 7.01, 9.0], "O59": [3.63, 3.28, 7.21], "O60": [3.09, 8.11, 9.21], "O61": [5.62, 6.55, 10.44], "O62": [-0.64, 1.27, 9.3], "O63": [8.01, 10.63, 0.9], "O64": [1.81, 2.95, 2.11], "O65": [8.24, 7.96, 7.9], "O66": [11.47, 8.71, 4.04], "O67": [10.56, 7.38, 6.26], "O68": [1.22, 10.91, 1.94], "O69": [9.6, 7.29, 2.31], "O70": [5.97, 2.27, 5.8], "O71": [6.38, 1.14, 10.79], "O72": [8.73, 2.6, 5.62], "O73": [1.8, 1.0, 0.18], "O74": [5.57, 8.88, 8.31], "O75": [5.22, 10.97, 10.11], "O76": [4.25, 11.04, 7.22], "O77": [11.06, 4.28, 2.01], "O78": [1.36, 7.1, 11.11], "O79": [8.55, 2.7, 10.36], "O80": [10.53, 9.32, 1.21], "O81": [6.77, 1.03, 2.1], "O82": [4.68, 2.9, 3.36], "O83": [1.67, 10.66, 9.24], "O84": [4.66, 7.4, 5.75], "O85": [0.39, 8.4, 8.26], "O86": [2.94, 10.87, 4.67], "O87": [5.23, 4.76, 5.5], "O88": [3.89, 9.15, 2.89], "O89": [11.77, 6.78, 0.6], "O90": [7.25, 7.58, 1.66], "O91": [7.82, 8.21, 10.68], "O92": [10.33, 11.96, 1.94], "O93": [0.59, 5.56, 3.88], "O94": [3.26, 5.87, 7.88], "O95": [4.34, 4.32, 10.01], "O96": [5.9, 6.48, 7.7], "O97": [8.22, 5.74, 9.12], "O98": [8.58, 12.06, 4.48], "O99": [3.9, 4.32, 1.0], "O100": [2.45, 3.8, 4.68], "O101": [8.96, 4.92, 3.73], "O102": [1.45, 4.71, 9.76], "O103": [7.69, 11.03, 9.02], "O104": [-0.15, 9.23, 11.01], "F105": [2.89, 8.8, 6.75]}}, "gap_in_hse06_ev": 4.45, "gap_in_r2scan_ev": 3.34, "levels": [{"charges": "+1/0", "above_valence_edge_in_hse06_ev": 4.18, "below_conduction_edge_in_hse06_ev": 0.27, "above_valence_edge_in_r2scan_ev": 3.27, "notes_on_hse06": ["Here the spin changes on the atoms beside the F, and hardly on the F itself."]}, {"charges": "0/−1", "above_valence_edge_in_hse06_ev": 3.9, "below_conduction_edge_in_hse06_ev": 0.54, "above_valence_edge_in_r2scan_ev": 3.07, "notes_on_hse06": ["Here a carrier lies mainly on the film's atoms beyond the defect's first neighbours at charge −1, in a trap that the film has anyway or that the defect made."]}, {"charges": "+1/−1", "above_valence_edge_in_hse06_ev": 4.04, "below_conduction_edge_in_hse06_ev": 0.41, "above_valence_edge_in_r2scan_ev": 3.17, "notes_on_hse06": ["Here a carrier lies mainly on the film's atoms beyond the defect's first neighbours at charge −1, in a trap that the film has anyway or that the defect made."]}], "vertical_levels": [{"from_charge": "0", "to_charge": "+1", "above_valence_edge_in_hse06_ev": 3.32, "below_conduction_edge_in_hse06_ev": 1.13}], "states_in_hse06": [{"charge": "+1", "unpaired_electrons": 0, "lowest_of_the_charges_tried_at_fermi_levels": "below 4.04 eV", "formation_energy_in_hse06_ev": -4.16, "formation_energy_in_r2scan_ev": -3.35, "correction_included_in_hse06_ev": 0.03, "bonds_of_the_added_F": "Nb at 2.05, Nb at 2.23 Å", "unpaired_electrons_tried_in_either_method": [0], "starts": {"HSE06": 2, "r²SCAN": 7}, "largest_force_ev_per_angstrom": 0.019, "relaxed_positions_of_atoms_that_moved_over_0.15_angstrom": {"Nb1": [0.99, 0.95, 2.27], "Nb6": [3.23, 1.42, 7.42], "Nb8": [6.13, 10.61, 8.39], "Nb10": [4.31, 7.8, 7.58], "Nb12": [4.49, 10.78, 3.18], "Nb21": [3.52, 2.57, 1.72], "Nb23": [2.97, 4.45, 8.74], "Nb28": [2.52, 10.31, 6.3], "Nb30": [1.04, 0.88, 9.87], "O31": [3.43, 1.49, 5.58], "O36": [2.25, 2.19, 8.98], "O39": [0.67, 10.07, 6.21], "O41": [4.32, 6.78, 1.19], "O43": [0.55, 1.56, 3.95], "O47": [1.82, 0.14, 7.38], "O55": [4.66, 0.54, 8.06], "O60": [3.02, 8.36, 9.02], "O61": [5.69, 6.41, 10.51], "O62": [-0.56, 1.29, 9.53], "O64": [1.8, 2.97, 2.36], "O71": [6.38, 1.14, 10.64], "O73": [1.96, 1.36, 0.43], "O74": [5.81, 8.73, 8.63], "O76": [4.23, 9.81, 7.13], "O82": [4.51, 2.86, 3.3], "O83": [1.68, 10.81, 9.55], "O85": [0.33, 8.59, 8.34], "O86": [3.05, 10.74, 4.66], "O94": [3.29, 6.05, 7.95], "O99": [3.88, 4.16, 0.93], "F105": [2.44, 8.27, 6.46]}}, {"charge": "0", "unpaired_electrons": 1, "carriers": "on or beside the defect", "formation_energy_in_hse06_ev": 0.02, "formation_energy_in_r2scan_ev": -0.08, "bonds_of_the_added_F": "Nb at 2.06, Nb at 2.20 Å", "atoms_with_most_spin": [{"atom": "Nb10", "spin": 0.65, "from_the_added_atom_angstrom": 2.2, "bonds": "O at 2.01, O at 2.02, O at 2.08, O at 2.09, O at 2.11, O at 2.12, F at 2.20 Å"}], "other_minima": [{"uncorrected_energy_over_this_in_hse06_ev": -0.07, "unpaired_electrons": 1, "carriers": "some trapped elsewhere in the film"}], "unpaired_electrons_tried_in_either_method": [1], "starts": {"HSE06": 4, "r²SCAN": 14}, "largest_force_ev_per_angstrom": 0.055, "relaxed_positions_of_atoms_that_moved_over_0.15_angstrom": {"Nb1": [0.98, 0.96, 2.31], "Nb6": [3.2, 1.4, 7.42], "Nb8": [6.15, 10.63, 8.38], "Nb10": [4.26, 7.85, 7.56], "Nb11": [0.57, 3.59, 4.03], "Nb12": [4.48, 10.77, 3.18], "Nb21": [3.52, 2.57, 1.72], "Nb23": [2.96, 4.44, 8.75], "Nb28": [2.51, 10.33, 6.27], "Nb30": [1.0, 0.9, 9.91], "O31": [3.44, 1.47, 5.58], "O36": [2.22, 2.17, 8.99], "O39": [0.64, 10.08, 6.21], "O41": [4.31, 6.79, 1.14], "O43": [0.55, 1.57, 3.98], "O47": [1.76, 0.17, 7.33], "O55": [4.63, 0.55, 8.09], "O60": [2.99, 8.4, 9.02], "O61": [5.71, 6.39, 10.48], "O62": [-0.61, 1.29, 9.57], "O64": [1.8, 2.98, 2.39], "O73": [1.95, 1.39, 0.47], "O74": [5.84, 8.76, 8.57], "O76": [4.19, 9.87, 7.1], "O82": [4.51, 2.83, 3.3], "O83": [1.68, 10.85, 9.57], "O85": [0.29, 8.62, 8.35], "O86": [3.01, 10.74, 4.62], "O88": [3.98, 9.02, 2.84], "O94": [3.28, 6.03, 8.0], "O99": [3.88, 4.16, 0.95], "O100": [2.44, 3.92, 4.77], "F105": [2.41, 8.28, 6.46]}}, {"charge": "−1", "unpaired_electrons": 0, "carriers": "some trapped elsewhere in the film", "lowest_of_the_charges_tried_at_fermi_levels": "above 4.04 eV", "formation_energy_in_hse06_ev": 3.92, "formation_energy_in_r2scan_ev": 2.99, "correction_included_in_hse06_ev": 0.07, "bonds_of_the_added_F": "Nb at 2.06, Nb at 2.14 Å", "trapped_pairs": [{"what": "a pair of electrons", "mainly_on": [{"atom": "Nb6", "share": 0.32, "from_the_added_atom_angstrom": 4.7, "bonds": "O at 1.82, O at 2.02, O at 2.06, O at 2.08, O at 2.24, O at 2.27 Å"}, {"atom": "Nb22", "share": 0.27, "from_the_added_atom_angstrom": 6.0, "bonds": "O at 1.87, O at 2.02, O at 2.03, O at 2.04, O at 2.11, O at 2.12 Å"}]}], "other_minima": [{"uncorrected_energy_over_this_in_hse06_ev": 0.27, "unpaired_electrons": 2}, {"uncorrected_energy_over_this_in_hse06_ev": 0.29, "unpaired_electrons": 2, "carriers": "some away from the defect"}, {"uncorrected_energy_over_this_in_hse06_ev": 0.59, "unpaired_electrons": 0, "carriers": "some spread over the cell"}], "unpaired_electrons_tried_in_either_method": [0, 2], "starts": {"HSE06": 4, "r²SCAN": 14}, "largest_force_ev_per_angstrom": 0.04, "relaxed_positions_of_atoms_that_moved_over_0.15_angstrom": {"Nb1": [1.06, 0.92, 1.86], "Nb6": [3.5, 1.32, 7.26], "Nb8": [5.84, 10.75, 8.6], "Nb10": [4.24, 7.4, 7.67], "Nb12": [4.41, 11.33, 3.67], "Nb15": [3.11, 8.54, 1.6], "Nb16": [5.25, 5.73, 0.43], "Nb21": [3.63, 2.86, 1.88], "Nb22": [4.14, 3.04, 5.29], "Nb23": [2.96, 4.12, 8.92], "Nb27": [5.73, 0.35, 0.7], "Nb28": [2.36, 10.69, 6.57], "Nb30": [1.06, 0.74, 9.45], "O31": [3.75, 0.97, 5.25], "O33": [9.65, 11.8, 10.59], "O41": [4.36, 7.17, 1.29], "O45": [5.53, 11.36, 1.93], "O47": [1.52, 0.66, 7.19], "O49": [4.54, 1.8, 0.61], "O54": [7.31, 11.23, 6.46], "O55": [5.02, 0.88, 8.17], "O56": [6.52, 5.09, 1.5], "O62": [-0.52, 1.28, 9.18], "O66": [11.56, 8.59, 4.06], "O71": [6.25, 1.27, 10.67], "O73": [1.84, 0.89, 0.07], "O74": [5.61, 8.83, 8.45], "O75": [5.15, 11.03, 10.3], "O76": [4.14, 10.91, 7.37], "O78": [1.29, 7.16, 10.9], "O81": [7.03, 1.18, 1.98], "O83": [1.75, 10.65, 8.94], "O86": [2.88, 10.8, 4.84], "O88": [3.85, 9.61, 2.87], "O99": [3.83, 4.54, 1.11], "O100": [2.41, 3.46, 4.71], "O104": [-0.17, 9.38, 10.89]}}], "notes_on_the_results": {"warnings": ["A later check found that this learned potential's quench tends to leave Nb₂O₅ too open. We haven't tested how that affects the defects."]}}